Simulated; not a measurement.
{"formula": "RuO2", "space_group": "P4_2/mnm", "property": "the optical frequencies, with the atoms that move in each", "method": {"name": "lattice dynamics at Γ, starting from the crystal as relaxed in revTPSS", "program": "VASP 6.6.1", "run_in": "revTPSS", "as_run": ["VASP calculated the vibrations at Γ from displacements in revTPSS, for the relaxed crystal."], "in_general": "The harmonic frequencies at the zone centre of the primitive cell are calculated in the ground state's own method and magnetic order, for a metal or an insulator. They leave out the longitudinal shift, anharmonicity and the rest of the zone, so they can't show that a crystal is stable. Against 15 or more crystals' measurements, r²SCAN's and HSE06's highest frequency was typically 2 or 3% off, more if soft. Our DFT code gives the force constants, or VASP the forces on displaced atoms, from which our own scripts take them. The scripts impose the crystal's symmetry and the acoustic sum rule, and find the modes."}, "notes": ["VASP calculated the vibrations at Γ from displacements in revTPSS, for the relaxed crystal."], "values": {"lowest_optical_vibration_at_Γ_in_cm⁻¹": 172, "highest_vibration_at_Γ_without_the_longitudinal_shift_in_cm⁻¹": 704}, "structure": {"cell": {"a": 4.49, "c": 3.119}, "sites": [["Ru", "2a", 0, 0, 0], ["O", "4f", 0.3058, 0.3058, 0]], "relaxed_in": "revTPSS", "starting_structure": "a measured one from the Crystallography Open Database"}, "notes_on_the_results": {"notes": ["Optical vibrations at Γ in cm⁻¹, each with the element that has the largest share of its kinetic energy: 172 (100% O), 189 (93% Ru), 284 (×2, 97% Ru), 411 (100% O), 430 (×2, 84% O), 510 (×2, 100% O), 567 (76% O), 597 (93% O), 627 (100% O), 645 (×2, 90% O), 704 (100% O).", "Each element's frequency in cm⁻¹, if one of its atoms moved in every primitive cell, all in step, with the other atoms held, as a root mean square over sites and directions: Ru 271 and O 520. That leaves out the forces between an atom and its own copies, the nearest 3.1 Å away, so an atom that moved alone could be far faster. The root mean square of all the frequencies at Γ, with the three acoustic ones as zero, is 452 cm⁻¹."]}, "run_times": {"this_calculation": ["VASP, revTPSS forces in one displaced cell for Γ phonons, 5 runs (6 atoms, 1,408 k-points): 1.7 to 6.6 min each on 16 vCPUs, summing to 15 min."]}}